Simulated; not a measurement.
{"formula": "FeSi4P4", "space_group": "P1", "property": "piezoelectric response", "method": {"name": "r²SCAN, from the Berry phases and stresses of strained cells, the Born charges and the vibrations at Γ, at 0 K", "program": "dft", "known_error": "In our tests of r²SCAN on three crystals like wurtzite, d₃₃ was 2 to 20% from the measured one, and a soft crystal's coefficients, or those whose electrons' and atoms' parts largely cancel, can be much further off."}, "notes": ["The coefficients are the independent ones of one domain, in Voigt's notation, with x along a and y in the plane of a and b. e is for a held strain, and d for a free crystal.", "The remaining notes are on the crystal's structure and ground state.", "The gap in r²SCAN is typically 20 to 30% too narrow, by our tests."], "values": {"largest_longitudinal_e_C_per_m2": 0.25, "largest_longitudinal_d_pC_per_N": 1.4, "largest_shear_d_pC_per_N": 2.4, "size_of_hydrostatic_d_pC_per_N": 1.1, "largest_longitudinal_g_mV_m_per_N": 8.5, "largest_thickness_coupling_k2_percent": 0.2, "largest_shear_thickness_coupling_k2_percent": 0.3, "largest_clamped_film_e31f_C_per_m2": 0.21, "largest_harvesting_figure_GPa": 0.2, "e_C_per_m2": {"e11": 0.25, "e12": 0.04, "e13": -0.07, "e14": 0.0, "e15": 0.03, "e16": -0.02, "e21": 0.0, "e22": 0.16, "e23": 0.11, "e24": 0.02, "e25": 0.01, "e26": 0.02, "e31": 0.04, "e32": 0.02, "e33": 0.1, "e34": 0.1, "e35": -0.08, "e36": 0.03}, "d_pC_per_N": {"d11": 1.4, "d12": 0.0, "d13": -0.7, "d14": -0.1, "d15": 0.3, "d16": -0.2, "d21": -0.3, "d22": 0.6, "d23": 0.4, "d24": 0.1, "d25": 0.1, "d26": 0.2, "d31": 0.1, "d32": -0.2, "d33": 0.6, "d34": 1.3, "d35": -0.8, "d36": 0.3}}, "structure": {"cell": {"a": 4.873, "b": 5.545, "c": 6.06, "alpha": 85.34, "beta": 68.37, "gamma": 70.38}, "sites": [["Fe", "1a", 0, 0, 0], ["Si", "1a", 0.2385, 0.3382, 0.4311], ["Si", "1a", 0.3459, 0.5999, 0.8853], ["Si", "1a", 0.681, 0.7771, 0.2165], ["Si", "1a", 0.8474, 0.9715, 0.6973], ["P", "1a", 0.1568, 0.0113, 0.3091], ["P", "1a", 0.3296, 0.2194, 0.7687], ["P", "1a", 0.6341, 0.3998, 0.1177], ["P", "1a", 0.7638, 0.6423, 0.5646]], "relaxed_in": "r²SCAN", "starting_structure": "a calculated one from the Materials Project"}, "ground_state": {"method": "r²SCAN", "program": "dft", "energy_above_hull_meV_per_atom": 0, "magnetic_order": "none"}, "notes_on_the_results": {"notes": ["Elastic constants, with the atoms free and no field: C₁₁ = 225, C₁₂ = 57.9, C₁₃ = 77.1, C₂₂ = 258, C₂₃ = 42.0, C₃₃ = 243, C₄₄ = 96.7, C₅₅ = 123 and C₆₆ = 116 GPa, among others.", "The longitudinal e is largest in size along (x, y, z) = (1.00, 0.00, 0.09), at +0.25 C/m². Of that, +0.15 comes from the electrons with the atoms held, and +0.10 from the atoms' shifts, to which the vibration at 312 cm⁻¹ (57% Fe, 27% P and 16% Si, by kinetic energy) gives +0.11.", "A plate's most nearly longitudinal thickness vibration has a coupling k² of up to 0.2%, with the plate's normal along (x, y, z) = (1.00, −0.06, 0.04). Along it, the static permittivity with the cell held is 18.4, and the stiffness against stretching is 225 GPa. A shear thickness vibration's k² is up to 0.3%, with the normal along (x, y, z) = (−0.78, 0.34, 0.52).", "In a film that its substrate holds in the plane, the transverse coefficient e₃₁,f, which is the charge on its faces for a stretch in the plane, is up to 0.21 C/m² in size, with the film's normal along (x, y, z) = (−0.56, −0.09, 0.82). The harvesting figure e₃₁,f²/ε is up to 0.2 GPa, with the normal along (x, y, z) = (−0.56, −0.12, 0.82), where the film's relative permittivity is 19.5.", "In size, the largest longitudinal d is 1.4 pC/N, along (x, y, z) = (0.99, −0.12, 0.04). The largest voltage coefficient g of a plate with electrodes on its faces, which is d over the free crystal's permittivity, both along its normal, is 8.5 mV m/N, along (x, y, z) = (0.99, −0.10, 0.07). The largest shear coefficient of any cut is 2.4 pC/N in size, with the field along (x, y, z) = (−0.78, 0.33, 0.53), and the shear in a plane that contains the field. The hydrostatic coefficient, which is the polarisation that an equal pressure on all sides gives, is 1.1 pC/N in size."]}, "run_times": {"this_property": ["r²SCAN DFPT Γ-point phonons, permittivity and Born charges with their ground state (9 atoms, 120 k-points, 288-point k-mesh for the field's response in a reduced basis): 8.0 min on 16 vCPUs (Intel Xeon).", "r²SCAN single point with Berry-phase polarisation, 10 runs (9 atoms, 252 k-points): 10 to 23 s each on 16 vCPUs, summing to 2.6 min.", "r²SCAN single point with Berry-phase polarisation, 3 runs (9 atoms, 252 k-points): 26 to 32 s each on 4 vCPUs (AMD EPYC), summing to 87 s.", "Together these used 2.9 vCPU-hours."]}}